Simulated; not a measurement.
{"formula": "BaMo6Se8", "space_group": "R-3", "property": "orbital make-up of the electronic states", "method": {"name": "r²SCAN, with Löwdin's projections of the states", "program": "our DFT code", "known_error": "In our tests on 61 crystals, our DFT code and VASP agreed within 0.05 eV on a centre and 1 point on a share nine times in ten, but another choice of orbitals often changes a share by 10 to 60% of itself, and typically moves a centre by 0.1 eV, or by 0.3 for an early metal's d and 0.7 for a metal's p."}, "notes": ["Our DFT code projects the states on free atoms' orbitals, made orthogonal by Löwdin's method, and our own script averages over energy, so counts and shares are approximate.", "A shell's centre is the mean energy of the middle 80% of its filled states, over all its element's atoms, and its marks are the means around their 10% and 90% points. Its count includes its share of the bonds, so a formally empty shell has one too.", "Energies are from the Fermi level, and states are counted down to −17 eV. A shell may have gaps between its marks, so its centre is a mean and needn't be a level. Weight in a distant band can pull a mark far out, and the centre too.", "Densities of states are of both spins, and are converged to about 5%, except beside narrow peaks and in dips. Those at the Fermi level are averaged over about 0.1 eV, so beside a steep edge they take in its tail.", "The rest of the states lies in shells that aren't named, such as most elements' outer s, or in no orbital, as between the atoms. Most metals' empty p shells aren't projected on, so their neighbours' counts and shares take in part of that weight.", "The empty d shell of Ba is projected on for the shares, and not for the counts.", "The d shell of Ba is wide enough to take in part of the neighbours' states, so its weight at the Fermi level can be too high.", "These states are calculated without spin–orbit coupling, which would split Ba 5p and Se 4p."], "structure": {"cell": {"a": 9.724, "c": 12.381}, "sites": [["Ba", "3a", 0, 0, 0], ["Mo", "18f", 0.0101, 0.1625, 0.4112], ["Se", "6c", 0, 0, 0.2508], ["Se", "18f", 0.0113, 0.3695, 0.2499]], "relaxed_in": "r²SCAN", "starting_structure": "a calculated one from the Alexandria database"}, "values": {"filled_shells": {"Ba 5p": {"electrons_per_atom": 6.0, "centre_eV": -13.43, "lower_mark_eV": -14.2, "upper_mark_eV": -12.7}, "Mo 4d": {"electrons_per_atom": 5.2, "centre_eV": -2.49, "lower_mark_eV": -5.9, "upper_mark_eV": -0.7}, "Se 4p": {"electrons_per_atom": 4.5, "centre_eV": -3.34, "lower_mark_eV": -5.2, "upper_mark_eV": -1.3}}, "states_at_the_fermi_level_per_eV_per_atom": 0.54, "mean_states_per_eV_per_atom_in_ranges_from_the_fermi_level": {"−1.5 to 0 eV": 0.71, "−0.3 to 0 eV": 0.42, "0 to 0.3 eV": 0.44, "0 to 1.5 eV": 0.092}, "shares_at_the_fermi_level_percent": {"Mo 4d": 63, "Se 4p": 32, "Ba 5d": 1, "the rest": 4}, "states_at_the_fermi_level_per_eV_per_atom_of_its_element": {"Ba 5d": 0.12, "Mo 4d": 0.85, "Se 4p": 0.32}}, "ground_state": {"method": "r²SCAN", "program": "our DFT code", "energy_above_hull_meV_per_atom": 8, "magnetic_order": "none"}, "notes_on_the_results": {"notes": ["Within 1.5 eV of the Fermi level the density of states, per eV and atom and averaged over about 0.1 eV, is highest (1.24) at −0.80 eV. Unaveraged, it is under 0.002, as in a gap or a very light band, from about +0.22 to +1.42 eV.", "The remaining notes are on the crystal's structure and ground state.", "The ground state's Fermi level lies about 0.2 eV below a gap of about 1.2 eV, with 2 holes between them for every 15 atoms."]}, "run_times": {"this_property": ["Our DFT code, r²SCAN single point with density of states, 2 runs (15 atoms, 5×5×5 k-mesh, 10×10×10 k-mesh for the density of states): 80 to 91 s each on 16 vCPUs (Intel Xeon).", "Of these, the runs added for the analysis of the shells (methods run: r²SCAN) used 21 vCPU-minutes.", "Of these, the runs added for the analysis of the Fermi level (methods run: r²SCAN) used 24 vCPU-minutes.", "A calculation may also rest on runs that weren't added for it."]}}